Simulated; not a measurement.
{"formula": "Ba2MgAu4In3", "space_group": "P-4m2", "property": "orbital make-up of the electronic states", "method": {"name": "r²SCAN, with Löwdin's projections of the states", "program": "our DFT code", "known_error": "In our tests on 61 crystals, our DFT code and VASP agreed within 0.05 eV on a centre and 1 point on a share nine times in ten, but another choice of orbitals often changes a share by 10 to 60% of itself, and typically moves a centre by 0.1 eV, or by 0.3 for an early metal's d and 0.7 for a metal's p."}, "notes": ["Our DFT code projects the states on free atoms' orbitals, made orthogonal by Löwdin's method, and our own script averages over energy, so counts and shares are approximate.", "A shell's centre is the mean energy of the middle 80% of its filled states, over all its element's atoms, and its marks are the means around their 10% and 90% points. Its count includes its share of the bonds, so a formally empty shell has one too.", "Energies are from the Fermi level, and states are counted down to −12 eV, or −17 for Ba 5p, In 5s and In 5p. A shell may have gaps between its marks, so its centre is a mean and needn't be a level. Weight in a distant band can pull a mark far out, and the centre too.", "Densities of states are of both spins, and are converged to about 5%, except beside narrow peaks and in dips. Those at the Fermi level are averaged over about 0.1 eV, so beside a steep edge they take in its tail.", "The rest of the states lies in shells that aren't named, such as most elements' outer s, or in no orbital, as between the atoms. Most metals' empty p shells aren't projected on, so their neighbours' counts and shares take in part of that weight.", "The empty d shell of Ba is projected on for the shares, and not for the counts.", "The d shell of Ba is wide enough to take in part of the neighbours' states, so its weight at the Fermi level can be too high.", "These states are calculated without spin–orbit coupling, which would split Au 5d, Ba 5p and In 5p."], "values": {"filled_shells": {"Ba 5p": {"electrons_per_atom": 6.0, "centre_eV": -13.88, "lower_mark_eV": -14.0, "upper_mark_eV": -13.6}, "Au 5d": {"electrons_per_atom": 9.7, "centre_eV": -4.71, "lower_mark_eV": -5.4, "upper_mark_eV": -4.0}, "In 5s": {"electrons_per_atom": 1.5, "centre_eV": -5.45, "lower_mark_eV": -7.7, "upper_mark_eV": -1.4}, "In 5p": {"electrons_per_atom": 2.6, "centre_eV": -2.54, "lower_mark_eV": -6.1, "upper_mark_eV": -0.2}}, "states_at_the_fermi_level_per_eV_per_atom": 0.67, "mean_states_per_eV_per_atom_in_ranges_from_the_fermi_level": {"−1.5 to 0 eV": 0.42, "−0.3 to 0 eV": 0.58, "0 to 0.3 eV": 0.54, "0 to 1.5 eV": 0.45}, "shares_at_the_fermi_level_percent": {"In 5p": 48, "Ba 5d": 28, "Au 5d": 6, "In 5s": 3, "the rest": 15}, "states_at_the_fermi_level_per_eV_per_atom_of_its_element": {"Ba 5d": 0.95, "Au 5d": 0.1, "In 5s": 0.066, "In 5p": 1.07}}, "structure": {"cell": {"a": 4.929, "c": 10.785}, "sites": [["Ba", "2g", 0, 0.5, 0.2587], ["Mg", "1a", 0, 0, 0], ["Au", "1c", 0.5, 0.5, 0.5], ["Au", "1d", 0, 0, 0.5], ["Au", "2g", 0, 0.5, 0.8785], ["In", "1b", 0.5, 0.5, 0], ["In", "2g", 0, 0.5, 0.6228]], "relaxed_in": "r²SCAN", "starting_structure": "a calculated one from the Alexandria database"}, "ground_state": {"method": "r²SCAN", "program": "our DFT code", "energy_above_hull_meV_per_atom": 31, "magnetic_order": "none"}, "notes_on_the_results": {"notes": ["Within 1.5 eV of the Fermi level the density of states, per eV and atom and averaged over about 0.1 eV, is highest (0.69) at −0.05 eV. Within 1.5 eV of the Fermi level it is lowest (0.25) at the lower end of that range."]}, "run_times": {"this_property": ["Our DFT code, r²SCAN single point with density of states, 2 runs (10 atoms, 196 k-points, 1,014-point k-mesh for the density of states): 34 to 35 s each on 16 vCPUs (AMD EPYC).", "Of these, the runs added for the analysis of the shells (methods run: r²SCAN) used 9.3 vCPU-minutes.", "Of these, the runs added for the analysis of the Fermi level (methods run: r²SCAN) used 9.1 vCPU-minutes.", "A calculation may also rest on runs that weren't added for it."]}}